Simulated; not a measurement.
{"formula": "Li3Co3(PO4)4", "space_group": "P1", "property": "Bader charges", "method": {"name": "r²SCAN+U (U = 2.3 eV on Co), with Bader's analysis of the density", "program": "our DFT code", "known_error": "In our tests on over 100 crystals, our DFT code's and VASP's mean charges of an element differed by 0.01 e in the median, and by about 0.3 e at most, in perchlorates, where our DFT code's match a calculation with all the electrons."}, "notes": ["Sites are numbered by element in the order of the structure's list, and are given only where an element's atoms differ by 0.05 e or more.", "A Bader charge is not an oxidation state: in a salt it's usually smaller, and in an alloy it also counts how the atoms share the space.", "Our own script averages the atoms' charges, and gives any maximum of the density on a bond between two like atoms of a non-metal or metalloid to those atoms.", "The remaining notes are on the crystal's structure and ground state.", "In our tests on oxides, the gap in r²SCAN with a U missed measured ones by 0.5 eV on average, and was about as often too wide as too narrow.", "r²SCAN+U can choose the wrong magnetic order, or give one to a crystal that really has none."], "caution": "The crystal's structure or ground state is in some doubt; see the notes after the results.", "values": {"mean_charges_e": {"Li": 0.91, "Co": 1.78, "P": 3.88, "O": -1.47}, "charges_of_unlike_sites_e": {"Co1": 1.86, "Co2": 1.62, "Co3": 1.85, "O1": -1.57, "O2": -1.47, "O3": -1.58, "O4": -1.37, "O5": -1.37, "O6": -1.48, "O7": -1.51, "O8": -1.47, "O9": -1.46, "O10": -1.46, "O11": -1.46, "O12": -1.44, "O13": -1.48, "O14": -1.5, "O15": -1.46, "O16": -1.49}, "mean_basin_volumes_Å3": {"Li": 2.9, "Co": 8.5, "P": 2.8, "O": 15.3}}, "structure": {"cell": {"a": 5.034, "b": 7.507, "c": 7.801, "alpha": 88.13, "beta": 89.48, "gamma": 86.64}, "sites": [["Li", "1a", 0, 0, 0], ["Li", "1a", 0.1823, 0.8163, 0.729], ["Li", "1a", 0.7035, 0.3043, 0.5025], ["Co", "1a", 0.0868, 0.9307, 0.3755], ["Co", "1a", 0.4622, 0.5068, 0.2315], ["Co", "1a", 0.5938, 0.4005, 0.8504], ["P", "1a", 0.0404, 0.6029, 0.061], ["P", "1a", 0.1357, 0.2132, 0.6709], ["P", "1a", 0.5536, 0.1063, 0.1684], ["P", "1a", 0.6225, 0.7143, 0.5559], ["O", "1a", 0.032, 0.7546, 0.9358], ["O", "1a", 0.0481, 0.1609, 0.4879], ["O", "1a", 0.1457, 0.0556, 0.7926], ["O", "1a", 0.1459, 0.6546, 0.2425], ["O", "1a", 0.2725, 0.4563, 0.027], ["O", "1a", 0.2838, 0.0194, 0.1748], ["O", "1a", 0.4076, 0.8587, 0.5095], ["O", "1a", 0.4093, 0.2967, 0.6612], ["O", "1a", 0.5398, 0.2632, 0.2914], ["O", "1a", 0.5506, 0.6392, 0.7365], ["O", "1a", 0.6281, 0.1743, 0.9863], ["O", "1a", 0.6358, 0.5594, 0.4293], ["O", "1a", 0.7726, 0.5148, 0.071], ["O", "1a", 0.7733, 0.9668, 0.2236], ["O", "1a", 0.8973, 0.7946, 0.5522], ["O", "1a", 0.9257, 0.3604, 0.7233]], "relaxed_in": "r²SCAN+U (U = 2.3 eV on Co)", "starting_structure": "a calculated one from the Alexandria database"}, "ground_state": {"method": "r²SCAN+U", "program": "our DFT code", "energy_above_hull_meV_per_atom": 43, "magnetic_order": "ferrimagnetic", "kind_of_order_is_decided_in_this_method": false}, "notes_on_the_results": {"notes": ["The remaining notes are on the crystal's structure and ground state.", "Started from a learned potential's guess instead, DFT relaxes the crystal into another form, with space group P1 and 11.50 Å³ per atom, which is 4 meV per atom lower.", "Another structure of this formula, one from the Materials Project in space group P2_1, lies 7 meV per atom below the crystal."]}, "run_times": {"this_property": ["Our DFT code, r²SCAN+U single point with Bader charges (26 atoms, 144 k-points, spin-polarised): 3.2 min on 16 vCPUs (Intel Xeon)."]}}